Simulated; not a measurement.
{"formula": "YbIr2Si2", "space_group": "I4/mmm", "property": "magnetic ground state among collinear orders", "method": {"name": "r²SCAN", "program": "dft", "known_error": "On compounds of Ce, Yb and the actinides in our tests, it told rightly whether a magnet has a net moment or is an antiferromagnet in 29 of 41, and gave moments to 30 of 43 that have no magnetic order. Its competing phases and elements may have used any of our builds. Put on one zero, their energies agreed within 0.13 meV per atom in nine of ten, but about one magnetic run in fifty ended in another state."}, "notes": ["The moments are spins alone, and a site's is that within a sphere whose radius is about 0.4 of its atom's shortest bond.", "The values with spin–orbit coupling rest on a further run, with no atom moved and the spins started along c. All the others leave it out.", "r²SCAN binds trivalent Yb too weakly, by about 0.6 eV for each Yb atom beyond its usual error, and divalent YbCl₂ by 0.4, in our tests against measurement. It also puts Yb's filled 4f levels too high, which narrows the gap of a compound of divalent Yb or closes it."], "caution": "Some of these results are doubtful; see the notes after them.", "values": {"magnetic_order": "ferromagnetic", "kind_of_order_is_decided_in_this_method": false, "net_moment_μB_per_formula_unit": 0.25, "magnetisation_T": 0.036, "site_moments_μB": {"Yb": 0.26}, "spin_polarisation_at_fermi_level_percent": -50, "with_spin_orbit": {"sizes_of_spin_moments_μB": {"Yb": 0.16}, "net_spin_moment_μB_per_formula_unit": 0.17}, "without_it_on_the_same_k_points": {"sizes_of_spin_moments_μB": {"Yb": 0.26}, "net_spin_moment_μB_per_formula_unit": 0.25}, "list_of_orders": [{"order": "spins opposed in none of the Yb–Yb pairs at 4.06 Å and all at 5.72 Å", "energy_meV_per_magnetic_atom": -1.1}, {"order": "spins opposed in all of the Yb–Yb pairs at 4.06 Å and half at 5.72 Å", "energy_meV_per_magnetic_atom": -0.3}, {"order": "spins opposed in half of the Yb–Yb pairs at 4.06 Å and half at 5.72 Å", "energy_meV_per_magnetic_atom": -0.3}, {"order": "parallel spins", "energy_meV_per_magnetic_atom": 0}]}, "structure": {"cell": {"a": 4.064, "c": 9.895}, "sites": [["Yb", "2a", 0, 0, 0], ["Ir", "4d", 0, 0.5, 0.25], ["Si", "4e", 0, 0, 0.3767]], "relaxed_in": "r²SCAN", "starting_structure": "a calculated one from the Open Quantum Materials Database"}, "ground_state": {"method": "r²SCAN", "program": "dft", "energy_above_hull_meV_per_atom": 0}, "notes_on_the_results": {"notes": ["By their coarse meshes of k-points, the list's energies can be several meV off.", "The polarisation is averaged over about 0.1 eV, and is negative since it favours the minority spin.", "Learned potentials relaxed some other structures of this formula and put them higher, and DFT didn't calculate them, so one may still be lower.", "The magnetic order is undecided, since the lowest states are too close to rank with confidence. The values are for one of them. DFT often gives a metal weak moments that the real one lacks, so this one's may not be real.", "This is the lowest state found from five collinear starts. The list's distances and energies, per Yb, are from rougher runs with fewer k-points, on the structure relaxed from parallel spins. With the full k-points, and relaxed only where that promised a gain, the best other state lies 1.8 meV per Yb higher. The list leaves out the state without moments, which lies at 0.0.", "Spin–orbit coupling takes the ground state's density of states at the Fermi level from 0.62 to 1.07 per eV per atom. So large a change may come from a sharp peak, and is then unreliable."]}}